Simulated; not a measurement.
{"material": "amorphous Ga₁O₁.₂₉N₀.₁₄ on GaN", "family": "amorphous insulators on GaN and silicon carbide", "design": {"channel": "GaN", "host": "Ga", "guest": null, "share": 0.1, "nitrogen": 0.1}, "what": "one periodic stack of amorphous Ga₁O₁.₂₉N₀.₁₄ and GaN(0001), with two interfaces", "formula": "Ga175H18N129O78", "method": "Quenched from the melt with the learned potential PET-MAD, and partly relaxed in r²SCAN with the channel's inner planes held. The barriers use this stack's line-up, HSE06 edges for the channel, and dielectric-dependent PBE0 edges for the vibrating glass. The channel is two mirrored halves, whose backs are capped with hydrogen and face each other across a gap.", "check_against_measurements": {"summary": "Barriers for holes were compared with 18 photoemission values from three groups, mostly of simple oxides on GaN. A change of insulator within one group's values was 0.63 eV off, against 1.03 eV for predicting no change, but among the metal oxides alone it was hardly better than predicting no change. Barriers for electrons failed the same check (1.6 eV off, no better than no change), and oxynitrides, the interface's own dipole and the other properties are unchecked.", "properties": {"barrier for holes": {"bar": "missed, with an error in a change of 0.63 eV, where 0.5 was allowed and predicting no change gives 1.03", "least_change_taken_as_resolved": "0.65 eV"}}, "failed": {"barrier for electrons": "an error in a change of 1.63 eV, against a bar of 0.50 and 1.60 for predicting no change"}}, "known_limit": "Against 12 measured cases on GaN and SiC, ten of this method's conduction edges were within about 0.8 eV, as often high as low. MgO's was about 3 eV too low, and that of an oxide of Al and Ti 1.5 eV too high. So a change in the barrier for electrons between insulators was no better than predicting none.", "caveats": ["By our own rule, a cell is partly crystallised if its cations' strongest Bragg peak is over half a perfect crystal's. Glassy ones have 0.15 to 0.4 of it, and some lie between.", "The hybrid's gaps of these glasses can miss those of real films by about 2 eV either way. Silica's is 9.9 eV against a measured 8.9 (Afanas'ev and Stesmans, 2000), and MgO's barriers on GaN are 2.3 eV for holes and 0.1 for electrons, against a measured 1.2 and 2.8 (Supardan and colleagues, 2019)."], "against_photoemission": "This very pair wasn't compared. In the check's Ga₂O₃ on GaN, the insulator's conduction edge over the channel's valence edge is 0.38 eV below one group's measured value, and the barrier for holes is within 0.1 eV of one group's measured value. Nitrogen moves the valence edge, and this design may miss by another amount.", "quench_ps": 13.8, "partly_crystallised": false, "strongest_bragg_peak_of_the_cations": 0.271, "barriers_ev": {"electrons": -0.074, "holes": 1.205}, "r2scan_gap_at_one_k_point_ev": 2.197, "largest_force_left_ev_angstrom": 0.052, "structure_from_learned_potential": {"lattice_angstrom": [[9.567, 5.524, 0.0], [-9.567, 5.524, 0.0], [0.0, 0.0, 46.429]], "sites_fractional": [["Ga", 0.9985, 0.4934, 0.6015], ["Ga", 0.1643, 0.8287, 0.6042], ["Ga", 0.9999, 0.9964, 0.608], ["Ga", 0.1644, 0.328, 0.6066], ["Ga", 0.3329, 0.666, 0.6012], ["Ga", 0.3327, 0.1642, 0.6049], ["Ga", 0.4981, 0.4932, 0.6033], ["Ga", 0.6655, 0.8253, 0.6037], ["Ga", 0.5064, 0.0036, 0.6044], ["Ga", 0.6661, 0.3327, 0.6034], ["Ga", 0.8353, 0.6663, 0.6041], ["Ga", 0.8344, 0.1618, 0.6044], ["N", 0.1647, 0.6643, 0.5891], ["N", 0.3343, 0.9961, 0.5919], ["N", 0.1644, 0.1622, 0.5915], ["N", 0.3306, 0.4956, 0.5912], ["N", 0.5028, 0.8341, 0.59], ["N", 0.4981, 0.3276, 0.5894], ["N", 0.6659, 0.661, 0.5898], ["N", 0.8331, 0.9943, 0.5917], ["N", 0.6714, 0.1677, 0.5901], ["N", 0.8334, 0.4993, 0.5903], ["N", 0.0012, 0.834, 0.5908], ["N", 0.9996, 0.3262, 0.5899], ["Ga", 0.1663, 0.667, 0.5476], ["Ga", 0.3336, 0.9997, 0.549], ["Ga", 0.1659, 0.1658, 0.5494], ["Ga", 0.3324, 0.4983, 0.5486], ["Ga", 0.5011, 0.8342, 0.5481], ["Ga", 0.4995, 0.3322, 0.5481], ["Ga", 0.6666, 0.6659, 0.5482], ["Ga", 0.8341, 0.9993, 0.5491], ["Ga", 0.6677, 0.1669, 0.5483], ["Ga", 0.833, 0.5002, 0.5483], ["Ga", 0.0002, 0.8343, 0.5489], ["Ga", 0.0003, 0.3317, 0.5483], ["N", 0.0, 0.5, 0.5346], ["N", 0.1667, 0.8333, 0.5346], ["N", 0.0, 0.0, 0.5346], ["N", 0.1667, 0.3333, 0.5346], ["N", 0.3333, 0.6667, 0.5346], ["N", 0.3333, 0.1667, 0.5346], ["N", 0.5, 0.5, 0.5346], ["N", 0.6667, 0.8333, 0.5346], ["N", 0.5, 0.0, 0.5346], ["N", 0.6667, 0.3333, 0.5346], ["N", 0.8333, 0.6667, 0.5346], ["N", 0.8333, 0.1667, 0.5346], ["Ga", 0.0, 0.5, 0.4924], ["Ga", 0.1667, 0.8333, 0.4924], ["Ga", 0.0, 0.0, 0.4924], ["Ga", 0.1667, 0.3333, 0.4924], ["Ga", 0.3333, 0.6667, 0.4924], ["Ga", 0.3333, 0.1667, 0.4924], ["Ga", 0.5, 0.5, 0.4924], ["Ga", 0.6667, 0.8333, 0.4924], ["Ga", 0.5, 0.0, 0.4924], ["Ga", 0.6667, 0.3333, 0.4924], ["Ga", 0.8333, 0.6667, 0.4924], ["Ga", 0.8333, 0.1667, 0.4924], ["N", 0.1667, 0.6667, 0.4786], ["N", 0.3333, 1.0, 0.4786], ["N", 0.1667, 0.1667, 0.4786], ["N", 0.3333, 0.5, 0.4786], ["N", 0.5, 0.8333, 0.4786], ["N", 0.5, 0.3333, 0.4786], ["N", 0.6667, 0.6667, 0.4786], ["N", 0.8333, 1.0, 0.4786], ["N", 0.6667, 0.1667, 0.4786], ["N", 0.8333, 0.5, 0.4786], ["N", 0.0, 0.8333, 0.4786], ["N", 1.0, 0.3333, 0.4786], ["Ga", 0.1667, 0.6667, 0.4365], ["Ga", 0.3333, 1.0, 0.4365], ["Ga", 0.1667, 0.1667, 0.4365], ["Ga", 0.3333, 0.5, 0.4365], ["Ga", 0.5, 0.8333, 0.4365], ["Ga", 0.5, 0.3333, 0.4365], ["Ga", 0.6667, 0.6667, 0.4365], ["Ga", 0.8333, 1.0, 0.4365], ["Ga", 0.6667, 0.1667, 0.4365], ["Ga", 0.8333, 0.5, 0.4365], ["Ga", 0.0, 0.8333, 0.4365], ["Ga", 1.0, 0.3333, 0.4365], ["N", 0.0, 0.5, 0.4227], ["N", 0.1667, 0.8333, 0.4227], ["N", 0.0, 0.0, 0.4227], ["N", 0.1667, 0.3333, 0.4227], ["N", 0.3333, 0.6667, 0.4227], ["N", 0.3333, 0.1667, 0.4227], ["N", 0.5, 0.5, 0.4227], ["N", 0.6667, 0.8333, 0.4227], ["N", 0.5, 0.0, 0.4227], ["N", 0.6667, 0.3333, 0.4227], ["N", 0.8333, 0.6667, 0.4227], ["N", 0.8333, 0.1667, 0.4227], ["Ga", 0.0, 0.5, 0.3806], ["Ga", 0.1667, 0.8333, 0.3806], ["Ga", 0.0, 0.0, 0.3806], ["Ga", 0.1667, 0.3333, 0.3806], ["Ga", 0.3333, 0.6667, 0.3806], ["Ga", 0.3333, 0.1667, 0.3806], ["Ga", 0.5, 0.5, 0.3806], ["Ga", 0.6667, 0.8333, 0.3806], ["Ga", 0.5, 0.0, 0.3806], ["Ga", 0.6667, 0.3333, 0.3806], ["Ga", 0.8333, 0.6667, 0.3806], ["Ga", 0.8333, 0.1667, 0.3806], ["N", 0.1667, 0.6667, 0.3668], ["N", 0.3333, 1.0, 0.3668], ["N", 0.1667, 0.1667, 0.3668], ["N", 0.3333, 0.5, 0.3668], ["N", 0.5, 0.8333, 0.3668], ["N", 0.5, 0.3333, 0.3668], ["N", 0.6667, 0.6667, 0.3668], ["N", 0.8333, 1.0, 0.3668], ["N", 0.6667, 0.1667, 0.3668], ["N", 0.8333, 0.5, 0.3668], ["N", 0.0, 0.8333, 0.3668], ["N", 1.0, 0.3333, 0.3668], ["H", 0.3333, 1.0, 0.3448], ["H", 0.1667, 0.1667, 0.3448], ["H", 0.3333, 0.5, 0.3448], ["H", 0.5, 0.8333, 0.3448], ["H", 0.6667, 0.6667, 0.3448], ["H", 0.6667, 0.1667, 0.3448], ["H", 0.8333, 0.5, 0.3448], ["H", 0.0, 0.8333, 0.3448], ["H", 1.0, 0.3333, 0.3448], ["Ga", 0.9979, 0.5011, 0.0013], ["Ga", 0.1635, 0.8294, 0.0019], ["Ga", 0.9998, 0.9998, 0.0024], ["Ga", 0.1669, 0.3383, 0.0009], ["Ga", 0.3378, 0.6713, 0.0008], ["Ga", 0.3318, 0.1657, 0.0011], ["Ga", 0.4982, 0.5044, 0.9987], ["Ga", 0.6705, 0.8326, 0.999], ["Ga", 0.502, 0.0024, 0.0003], ["Ga", 0.668, 0.3358, 0.0003], ["Ga", 0.8306, 0.664, 0.9994], ["Ga", 0.8376, 0.1692, 0.0003], ["N", 0.1684, 0.6658, 0.0141], ["N", 0.3329, 0.9983, 0.0143], ["N", 0.1674, 0.1699, 0.0139], ["N", 0.335, 0.5039, 0.0144], ["N", 0.5057, 0.8379, 0.0133], ["N", 0.4986, 0.3358, 0.0126], ["N", 0.6654, 0.666, 0.0138], ["N", 0.8328, 0.0, 0.0143], ["N", 0.6684, 0.1681, 0.0134], ["N", 0.8317, 0.4999, 0.0147], ["N", 0.9968, 0.8305, 0.0145], ["N", 0.9999, 0.336, 0.0148], ["Ga", 0.167, 0.6661, 0.0562], ["Ga", 0.3336, 0.9997, 0.0562], ["Ga", 0.167, 0.1675, 0.0561], ["Ga", 0.3342, 0.5006, 0.056], ["Ga", 0.5015, 0.8342, 0.0557], ["Ga", 0.5002, 0.3345, 0.0554], ["Ga", 0.6665, 0.6666, 0.0555], ["Ga", 0.8326, 0.9997, 0.056], ["Ga", 0.6673, 0.167, 0.0557], ["Ga", 0.8331, 0.5002, 0.0562], ["Ga", 0.9988, 0.8322, 0.0563], ["Ga", 0.9999, 0.3336, 0.0562], ["N", 0.0, 0.5, 0.0697], ["N", 0.1667, 0.8333, 0.0697], ["N", 0.0, 0.0, 0.0697], ["N", 0.1667, 0.3333, 0.0697], ["N", 0.3333, 0.6667, 0.0697], ["N", 0.3333, 0.1667, 0.0697], ["N", 0.5, 0.5, 0.0697], ["N", 0.6667, 0.8333, 0.0697], ["N", 0.5, 0.0, 0.0697], ["N", 0.6667, 0.3333, 0.0697], ["N", 0.8333, 0.6667, 0.0697], ["N", 0.8333, 0.1667, 0.0697], ["Ga", 0.0, 0.5, 0.1119], ["Ga", 0.1667, 0.8333, 0.1119], ["Ga", 0.0, 0.0, 0.1119], ["Ga", 0.1667, 0.3333, 0.1119], ["Ga", 0.3333, 0.6667, 0.1119], ["Ga", 0.3333, 0.1667, 0.1119], ["Ga", 0.5, 0.5, 0.1119], ["Ga", 0.6667, 0.8333, 0.1119], ["Ga", 0.5, 0.0, 0.1119], ["Ga", 0.6667, 0.3333, 0.1119], ["Ga", 0.8333, 0.6667, 0.1119], ["Ga", 0.8333, 0.1667, 0.1119], ["N", 0.1667, 0.6667, 0.1257], ["N", 0.3333, 1.0, 0.1257], ["N", 0.1667, 0.1667, 0.1257], ["N", 0.3333, 0.5, 0.1257], ["N", 0.5, 0.8333, 0.1257], ["N", 0.5, 0.3333, 0.1257], ["N", 0.6667, 0.6667, 0.1257], ["N", 0.8333, 1.0, 0.1257], ["N", 0.6667, 0.1667, 0.1257], ["N", 0.8333, 0.5, 0.1257], ["N", 0.0, 0.8333, 0.1257], ["N", 1.0, 0.3333, 0.1257], ["Ga", 0.1667, 0.6667, 0.1678], ["Ga", 0.3333, 1.0, 0.1678], ["Ga", 0.1667, 0.1667, 0.1678], ["Ga", 0.3333, 0.5, 0.1678], ["Ga", 0.5, 0.8333, 0.1678], ["Ga", 0.5, 0.3333, 0.1678], ["Ga", 0.6667, 0.6667, 0.1678], ["Ga", 0.8333, 1.0, 0.1678], ["Ga", 0.6667, 0.1667, 0.1678], ["Ga", 0.8333, 0.5, 0.1678], ["Ga", 0.0, 0.8333, 0.1678], ["Ga", 1.0, 0.3333, 0.1678], ["N", 0.0, 0.5, 0.1816], ["N", 0.1667, 0.8333, 0.1816], ["N", 0.0, 0.0, 0.1816], ["N", 0.1667, 0.3333, 0.1816], ["N", 0.3333, 0.6667, 0.1816], ["N", 0.3333, 0.1667, 0.1816], ["N", 0.5, 0.5, 0.1816], ["N", 0.6667, 0.8333, 0.1816], ["N", 0.5, 0.0, 0.1816], ["N", 0.6667, 0.3333, 0.1816], ["N", 0.8333, 0.6667, 0.1816], ["N", 0.8333, 0.1667, 0.1816], ["Ga", 0.0, 0.5, 0.2238], ["Ga", 0.1667, 0.8333, 0.2238], ["Ga", 0.0, 0.0, 0.2238], ["Ga", 0.1667, 0.3333, 0.2238], ["Ga", 0.3333, 0.6667, 0.2238], ["Ga", 0.3333, 0.1667, 0.2238], ["Ga", 0.5, 0.5, 0.2238], ["Ga", 0.6667, 0.8333, 0.2238], ["Ga", 0.5, 0.0, 0.2238], ["Ga", 0.6667, 0.3333, 0.2238], ["Ga", 0.8333, 0.6667, 0.2238], ["Ga", 0.8333, 0.1667, 0.2238], ["N", 0.1667, 0.6667, 0.2375], ["N", 0.3333, 1.0, 0.2375], ["N", 0.1667, 0.1667, 0.2375], ["N", 0.3333, 0.5, 0.2375], ["N", 0.5, 0.8333, 0.2375], ["N", 0.5, 0.3333, 0.2375], ["N", 0.6667, 0.6667, 0.2375], ["N", 0.8333, 1.0, 0.2375], ["N", 0.6667, 0.1667, 0.2375], ["N", 0.8333, 0.5, 0.2375], ["N", 0.0, 0.8333, 0.2375], ["N", 1.0, 0.3333, 0.2375], ["H", 0.3333, 1.0, 0.2595], ["H", 0.1667, 0.1667, 0.2595], ["H", 0.3333, 0.5, 0.2595], ["H", 0.5, 0.8333, 0.2595], ["H", 0.6667, 0.6667, 0.2595], ["H", 0.6667, 0.1667, 0.2595], ["H", 0.8333, 0.5, 0.2595], ["H", 0.0, 0.8333, 0.2595], ["H", 1.0, 0.3333, 0.2595], ["Ga", 0.1828, 0.2942, 0.8877], ["O", 0.9392, 0.6554, 0.6949], ["O", 0.3787, 0.7183, 0.8527], ["O", 0.1694, 0.5426, 0.9224], ["O", 0.3332, 0.703, 0.6403], ["Ga", 0.1254, 0.793, 0.8241], ["N", 0.8045, 0.6134, 0.8553], ["O", 0.7449, 0.7494, 0.6936], ["N", 0.0982, 0.416, 0.7991], ["O", 0.6107, 0.4816, 0.691], ["Ga", 0.3276, 0.8243, 0.878], ["Ga", 0.6302, 0.8047, 0.7091], ["Ga", 0.6582, 0.6316, 0.6605], ["O", 0.9308, 0.4625, 0.8499], ["O", 0.5755, 0.3492, 0.8592], ["O", 0.1474, 0.3068, 0.6464], ["O", 0.8777, 0.3229, 0.6885], ["O", 0.3478, 0.4583, 0.904], ["Ga", 0.5598, 0.1752, 0.8696], ["O", 0.0044, 0.9083, 0.8506], ["Ga", 0.1543, 0.9797, 0.9464], ["O", 0.1431, 0.7398, 0.8605], ["O", 0.9566, 0.6224, 0.9128], ["O", 0.6747, 0.1073, 0.8809], ["O", 0.5504, 0.0136, 0.6439], ["O", 0.7467, 0.0051, 0.6966], ["O", 0.0203, 0.9736, 0.7466], ["Ga", 0.7666, 0.6033, 0.7131], ["O", 0.8393, 0.162, 0.6457], ["O", 0.5106, 0.546, 0.8527], ["Ga", 0.1471, 0.6662, 0.7638], ["Ga", 0.9392, 0.7946, 0.7694], ["O", 0.3163, 0.7239, 0.7447], ["O", 0.6522, 0.7057, 0.902], ["Ga", 0.751, 0.1001, 0.8431], ["N", 0.0024, 0.9907, 0.6498], ["Ga", 0.9539, 0.347, 0.7714], ["O", 0.3117, 0.0331, 0.7538], ["O", 0.0408, 0.2455, 0.9125], ["Ga", 0.7178, 0.467, 0.7682], ["O", 0.1934, 0.4181, 0.8588], ["Ga", 0.5026, 0.8382, 0.6555], ["O", 0.1397, 0.0092, 0.9097], ["N", 0.8334, 0.8552, 0.7963], ["O", 0.1758, 0.3821, 0.9627], ["Ga", 0.373, 0.2177, 0.7702], ["Ga", 0.7584, 0.4285, 0.8339], ["Ga", 0.858, 0.0066, 0.946], ["Ga", 0.4025, 0.3921, 0.7226], ["O", 0.5644, 0.1911, 0.6896], ["O", 0.072, 0.7688, 0.7485], ["O", 0.3461, 0.2707, 0.6926], ["Ga", 0.9624, 0.6199, 0.8737], ["O", 0.2183, 0.9827, 0.8149], ["Ga", 0.3664, 0.5595, 0.8697], ["O", 0.9297, 0.2088, 0.8574], ["O", 0.7972, 0.6234, 0.9609], ["Ga", 0.1579, 0.9406, 0.7297], ["O", 0.3489, 0.312, 0.805], ["O", 0.3613, 0.6984, 0.9608], ["Ga", 0.6208, 0.2605, 0.7247], ["N", 0.7582, 0.6453, 0.7538], ["Ga", 0.6514, 0.1677, 0.7912], ["O", 0.6342, 0.7897, 0.6437], ["Ga", 0.9609, 0.5005, 0.7084], ["Ga", 0.6609, 0.6398, 0.9397], ["O", 0.6534, 0.4658, 0.8061], ["Ga", 0.6767, 0.7418, 0.7724], ["Ga", 0.1328, 0.0701, 0.8341], ["O", 0.6689, 0.8996, 0.8494], ["O", 0.1312, 0.7927, 0.6443], ["O", 0.509, 0.6944, 0.7938], ["O", 0.4971, 0.9305, 0.7972], ["Ga", 0.7033, 0.2023, 0.664], ["O", 0.2655, 0.8299, 0.9157], ["Ga", 0.0712, 0.1591, 0.7344], ["Ga", 0.5013, 0.3156, 0.6657], ["O", 0.4679, 0.7864, 0.6932], ["O", 0.0502, 0.173, 0.6949], ["O", 0.5126, 0.4798, 0.6423], ["Ga", 0.8925, 0.0522, 0.6702], ["Ga", 0.1137, 0.6689, 0.9349], ["O", 0.6573, 0.321, 0.9603], ["Ga", 0.0372, 0.3822, 0.8373], ["O", 0.3258, 0.1351, 0.9612], ["N", 0.2501, 0.2815, 0.7519], ["Ga", 0.8596, 0.197, 0.8964], ["N", 0.9256, 0.1691, 0.7552], ["Ga", 0.1849, 0.1415, 0.6696], ["O", 0.381, 0.0057, 0.864], ["Ga", 0.8994, 0.0477, 0.7889], ["Ga", 0.3165, 0.6258, 0.7107], ["Ga", 0.1609, 0.6523, 0.6572], ["O", 0.4665, 0.1734, 0.9062], ["O", 0.1421, 0.8177, 0.9622], ["O", 0.6553, 0.3174, 0.6427], ["O", 0.5292, 0.3418, 0.7468], ["Ga", 0.0428, 0.365, 0.6671], ["O", 0.7053, 0.8355, 0.9594], ["Ga", 0.5165, 0.8048, 0.8248], ["Ga", 0.8614, 0.77, 0.8301], ["O", 0.4411, 0.5725, 0.7231], ["Ga", 0.4749, 0.8074, 0.766], ["O", 0.9593, 0.7043, 0.8043], ["O", 0.8808, 0.1723, 0.9619], ["O", 0.771, 0.0954, 0.8034], ["O", 0.3375, 0.1743, 0.6443], ["Ga", 0.3465, 0.9722, 0.7902], ["N", 0.6465, 0.8658, 0.7475], ["O", 0.4833, 0.8288, 0.9026], ["O", 0.5022, 0.0143, 0.9591], ["O", 0.0725, 0.1472, 0.807], ["O", 0.0223, 0.4884, 0.6404], ["O", 0.6421, 0.1351, 0.7484], ["Ga", 0.8043, 0.4698, 0.9353], ["O", 0.0351, 0.4982, 0.7462], ["O", 0.487, 0.5372, 0.9591], ["N", 0.1473, 0.5482, 0.6909], ["Ga", 0.3195, 0.5239, 0.9403], ["O", 0.4805, 0.164, 0.7939], ["O", 0.9808, 0.5043, 0.9616], ["O", 0.8583, 0.3377, 0.9183], ["Ga", 0.9979, 0.817, 0.6666], ["Ga", 0.0192, 0.3663, 0.9402], ["O", 0.7975, 0.3607, 0.785], ["O", 0.781, 0.4363, 0.7293], ["O", 0.8318, 0.6846, 0.6437], ["Ga", 0.2898, 0.0754, 0.8879], ["Ga", 0.4937, 0.401, 0.8291], ["O", 0.1445, 0.961, 0.6917], ["Ga", 0.1994, 0.3272, 0.7892], ["O", 0.6612, 0.488, 0.9162], ["O", 0.8088, 0.0095, 0.9086], ["Ga", 0.6576, 0.8689, 0.8903], ["Ga", 0.6497, 0.5532, 0.8804], ["O", 0.6734, 0.2179, 0.8332], ["O", 0.0071, 0.9951, 0.9624], ["Ga", 0.7537, 0.0626, 0.7355], ["Ga", 0.4988, 0.1774, 0.9443], ["O", 0.2345, 0.7672, 0.7964], ["Ga", 0.4201, 0.8534, 0.9374], ["O", 0.2428, 0.1902, 0.865]]}, "structure_after_r2scan": {"lattice_angstrom": [[9.567, 5.524, 0.0], [-9.567, 5.524, 0.0], [0.0, 0.0, 46.429]], "sites_fractional": [["Ga", 0.9986, 0.4958, 0.6014], ["Ga", 0.164, 0.8306, 0.6039], ["Ga", 0.0001, 0.9985, 0.6081], ["Ga", 0.1637, 0.3303, 0.6066], ["Ga", 0.3324, 0.6679, 0.6013], ["Ga", 0.3325, 0.1663, 0.6051], ["Ga", 0.4978, 0.4946, 0.6031], ["Ga", 0.6647, 0.8264, 0.6036], ["Ga", 0.5061, 0.0052, 0.6044], ["Ga", 0.6657, 0.3338, 0.6033], ["Ga", 0.8347, 0.6679, 0.6039], ["Ga", 0.8338, 0.1635, 0.6044], ["N", 0.1647, 0.6663, 0.589], ["N", 0.3342, 0.9982, 0.5919], ["N", 0.1645, 0.1646, 0.5917], ["N", 0.3304, 0.4977, 0.5912], ["N", 0.5025, 0.8356, 0.5899], ["N", 0.4978, 0.3289, 0.5894], ["N", 0.6655, 0.6625, 0.5897], ["N", 0.8328, 0.9958, 0.5919], ["N", 0.671, 0.1688, 0.5901], ["N", 0.8331, 0.5008, 0.5903], ["N", 0.0008, 0.8357, 0.5907], ["N", 0.9989, 0.328, 0.59], ["Ga", 0.1663, 0.6673, 0.5476], ["Ga", 0.3336, 0.0001, 0.5491], ["Ga", 0.1659, 0.1662, 0.5495], ["Ga", 0.3323, 0.4986, 0.5487], ["Ga", 0.501, 0.8344, 0.5481], ["Ga", 0.4994, 0.3323, 0.5481], ["Ga", 0.6666, 0.6661, 0.5482], ["Ga", 0.8341, 0.9996, 0.5492], ["Ga", 0.6677, 0.167, 0.5483], ["Ga", 0.8329, 0.5004, 0.5483], ["Ga", 0.0001, 0.8345, 0.5488], ["Ga", 0.0002, 0.3319, 0.5483], ["N", 0.0, 0.5, 0.5346], ["N", 0.1667, 0.8333, 0.5346], ["N", 0.0, 0.0, 0.5346], ["N", 0.1667, 0.3333, 0.5346], ["N", 0.3333, 0.6667, 0.5346], ["N", 0.3333, 0.1667, 0.5346], ["N", 0.5, 0.5, 0.5346], ["N", 0.6667, 0.8333, 0.5346], ["N", 0.5, 0.0, 0.5346], ["N", 0.6667, 0.3333, 0.5346], ["N", 0.8333, 0.6667, 0.5346], ["N", 0.8333, 0.1667, 0.5346], ["Ga", 0.0, 0.5, 0.4924], ["Ga", 0.1667, 0.8333, 0.4924], ["Ga", 0.0, 0.0, 0.4924], ["Ga", 0.1667, 0.3333, 0.4924], ["Ga", 0.3333, 0.6667, 0.4924], ["Ga", 0.3333, 0.1667, 0.4924], ["Ga", 0.5, 0.5, 0.4924], ["Ga", 0.6667, 0.8333, 0.4924], ["Ga", 0.5, 0.0, 0.4924], ["Ga", 0.6667, 0.3333, 0.4924], ["Ga", 0.8333, 0.6667, 0.4924], ["Ga", 0.8333, 0.1667, 0.4924], ["N", 0.1667, 0.6667, 0.4786], ["N", 0.3333, 1.0, 0.4786], ["N", 0.1667, 0.1667, 0.4786], ["N", 0.3333, 0.5, 0.4786], ["N", 0.5, 0.8333, 0.4786], ["N", 0.5, 0.3333, 0.4786], ["N", 0.6667, 0.6667, 0.4786], ["N", 0.8333, 1.0, 0.4786], ["N", 0.6667, 0.1667, 0.4786], ["N", 0.8333, 0.5, 0.4786], ["N", 0.0, 0.8333, 0.4786], ["N", 1.0, 0.3333, 0.4786], ["Ga", 0.1667, 0.6667, 0.4365], ["Ga", 0.3333, 1.0, 0.4365], ["Ga", 0.1667, 0.1667, 0.4365], ["Ga", 0.3333, 0.5, 0.4365], ["Ga", 0.5, 0.8333, 0.4365], ["Ga", 0.5, 0.3333, 0.4365], ["Ga", 0.6667, 0.6667, 0.4365], ["Ga", 0.8333, 1.0, 0.4365], ["Ga", 0.6667, 0.1667, 0.4365], ["Ga", 0.8333, 0.5, 0.4365], ["Ga", 0.0, 0.8333, 0.4365], ["Ga", 1.0, 0.3333, 0.4365], ["N", 0.0, 0.5, 0.4227], ["N", 0.1667, 0.8333, 0.4227], ["N", 0.0, 0.0, 0.4227], ["N", 0.1667, 0.3333, 0.4227], ["N", 0.3333, 0.6667, 0.4227], ["N", 0.3333, 0.1667, 0.4227], ["N", 0.5, 0.5, 0.4227], ["N", 0.6667, 0.8333, 0.4227], ["N", 0.5, 0.0, 0.4227], ["N", 0.6667, 0.3333, 0.4227], ["N", 0.8333, 0.6667, 0.4227], ["N", 0.8333, 0.1667, 0.4227], ["Ga", 0.0, 0.5, 0.3806], ["Ga", 0.1667, 0.8333, 0.3806], ["Ga", 0.0, 0.0, 0.3806], ["Ga", 0.1667, 0.3333, 0.3806], ["Ga", 0.3333, 0.6667, 0.3806], ["Ga", 0.3333, 0.1667, 0.3806], ["Ga", 0.5, 0.5, 0.3806], ["Ga", 0.6667, 0.8333, 0.3806], ["Ga", 0.5, 0.0, 0.3806], ["Ga", 0.6667, 0.3333, 0.3806], ["Ga", 0.8333, 0.6667, 0.3806], ["Ga", 0.8333, 0.1667, 0.3806], ["N", 0.1667, 0.6667, 0.3668], ["N", 0.3333, 1.0, 0.3668], ["N", 0.1667, 0.1667, 0.3668], ["N", 0.3333, 0.5, 0.3668], ["N", 0.5, 0.8333, 0.3668], ["N", 0.5, 0.3333, 0.3668], ["N", 0.6667, 0.6667, 0.3668], ["N", 0.8333, 1.0, 0.3668], ["N", 0.6667, 0.1667, 0.3668], ["N", 0.8333, 0.5, 0.3668], ["N", 0.0, 0.8333, 0.3668], ["N", 1.0, 0.3333, 0.3668], ["H", 0.3333, 1.0, 0.3448], ["H", 0.1667, 0.1667, 0.3448], ["H", 0.3333, 0.5, 0.3448], ["H", 0.5, 0.8333, 0.3448], ["H", 0.6667, 0.6667, 0.3448], ["H", 0.6667, 0.1667, 0.3448], ["H", 0.8333, 0.5, 0.3448], ["H", 0.0, 0.8333, 0.3448], ["H", 1.0, 0.3333, 0.3448], ["Ga", 0.9982, 0.5019, 0.0012], ["Ga", 0.1638, 0.8301, 0.0018], ["Ga", 0.9998, 0.0004, 0.0021], ["Ga", 0.1673, 0.3392, 0.0006], ["Ga", 0.3384, 0.6722, 0.0006], ["Ga", 0.3316, 0.1661, 0.0008], ["Ga", 0.4985, 0.5051, 0.9985], ["Ga", 0.671, 0.8333, 0.9988], ["Ga", 0.5021, 0.003, 0.0], ["Ga", 0.6681, 0.3363, 0.0], ["Ga", 0.8307, 0.6644, 0.9992], ["Ga", 0.8379, 0.1698, 0.0001], ["N", 0.1689, 0.6667, 0.0141], ["N", 0.3333, 0.999, 0.0141], ["N", 0.1675, 0.1705, 0.0137], ["N", 0.3356, 0.5048, 0.0143], ["N", 0.5063, 0.8389, 0.0132], ["N", 0.4987, 0.3362, 0.0125], ["N", 0.6657, 0.6667, 0.0137], ["N", 0.8333, 0.0007, 0.0142], ["N", 0.6687, 0.1687, 0.0133], ["N", 0.8318, 0.5004, 0.0146], ["N", 0.9971, 0.8313, 0.0144], ["N", 0.0004, 0.3367, 0.0146], ["Ga", 0.1671, 0.6663, 0.0561], ["Ga", 0.3336, 0.9998, 0.0561], ["Ga", 0.167, 0.1676, 0.056], ["Ga", 0.3342, 0.5007, 0.0559], ["Ga", 0.5016, 0.8344, 0.0556], ["Ga", 0.5001, 0.3346, 0.0553], ["Ga", 0.6665, 0.6667, 0.0555], ["Ga", 0.8326, 0.9998, 0.056], ["Ga", 0.6673, 0.167, 0.0556], ["Ga", 0.833, 0.5002, 0.0561], ["Ga", 0.9988, 0.8323, 0.0562], ["Ga", 1.0, 0.3337, 0.0561], ["N", 0.0, 0.5, 0.0697], ["N", 0.1667, 0.8333, 0.0697], ["N", 0.0, 0.0, 0.0697], ["N", 0.1667, 0.3333, 0.0697], ["N", 0.3333, 0.6667, 0.0697], ["N", 0.3333, 0.1667, 0.0697], ["N", 0.5, 0.5, 0.0697], ["N", 0.6667, 0.8333, 0.0697], ["N", 0.5, 0.0, 0.0697], ["N", 0.6667, 0.3333, 0.0697], ["N", 0.8333, 0.6667, 0.0697], ["N", 0.8333, 0.1667, 0.0697], ["Ga", 0.0, 0.5, 0.1119], ["Ga", 0.1667, 0.8333, 0.1119], ["Ga", 0.0, 0.0, 0.1119], ["Ga", 0.1667, 0.3333, 0.1119], ["Ga", 0.3333, 0.6667, 0.1119], ["Ga", 0.3333, 0.1667, 0.1119], ["Ga", 0.5, 0.5, 0.1119], ["Ga", 0.6667, 0.8333, 0.1119], ["Ga", 0.5, 0.0, 0.1119], ["Ga", 0.6667, 0.3333, 0.1119], ["Ga", 0.8333, 0.6667, 0.1119], ["Ga", 0.8333, 0.1667, 0.1119], ["N", 0.1667, 0.6667, 0.1257], ["N", 0.3333, 1.0, 0.1257], ["N", 0.1667, 0.1667, 0.1257], ["N", 0.3333, 0.5, 0.1257], ["N", 0.5, 0.8333, 0.1257], ["N", 0.5, 0.3333, 0.1257], ["N", 0.6667, 0.6667, 0.1257], ["N", 0.8333, 1.0, 0.1257], ["N", 0.6667, 0.1667, 0.1257], ["N", 0.8333, 0.5, 0.1257], ["N", 0.0, 0.8333, 0.1257], ["N", 1.0, 0.3333, 0.1257], ["Ga", 0.1667, 0.6667, 0.1678], ["Ga", 0.3333, 1.0, 0.1678], ["Ga", 0.1667, 0.1667, 0.1678], ["Ga", 0.3333, 0.5, 0.1678], ["Ga", 0.5, 0.8333, 0.1678], ["Ga", 0.5, 0.3333, 0.1678], ["Ga", 0.6667, 0.6667, 0.1678], ["Ga", 0.8333, 1.0, 0.1678], ["Ga", 0.6667, 0.1667, 0.1678], ["Ga", 0.8333, 0.5, 0.1678], ["Ga", 0.0, 0.8333, 0.1678], ["Ga", 1.0, 0.3333, 0.1678], ["N", 0.0, 0.5, 0.1816], ["N", 0.1667, 0.8333, 0.1816], ["N", 0.0, 0.0, 0.1816], ["N", 0.1667, 0.3333, 0.1816], ["N", 0.3333, 0.6667, 0.1816], ["N", 0.3333, 0.1667, 0.1816], ["N", 0.5, 0.5, 0.1816], ["N", 0.6667, 0.8333, 0.1816], ["N", 0.5, 0.0, 0.1816], ["N", 0.6667, 0.3333, 0.1816], ["N", 0.8333, 0.6667, 0.1816], ["N", 0.8333, 0.1667, 0.1816], ["Ga", 0.0, 0.5, 0.2238], ["Ga", 0.1667, 0.8333, 0.2238], ["Ga", 0.0, 0.0, 0.2238], ["Ga", 0.1667, 0.3333, 0.2238], ["Ga", 0.3333, 0.6667, 0.2238], ["Ga", 0.3333, 0.1667, 0.2238], ["Ga", 0.5, 0.5, 0.2238], ["Ga", 0.6667, 0.8333, 0.2238], ["Ga", 0.5, 0.0, 0.2238], ["Ga", 0.6667, 0.3333, 0.2238], ["Ga", 0.8333, 0.6667, 0.2238], ["Ga", 0.8333, 0.1667, 0.2238], ["N", 0.1667, 0.6667, 0.2375], ["N", 0.3333, 1.0, 0.2375], ["N", 0.1667, 0.1667, 0.2375], ["N", 0.3333, 0.5, 0.2375], ["N", 0.5, 0.8333, 0.2375], ["N", 0.5, 0.3333, 0.2375], ["N", 0.6667, 0.6667, 0.2375], ["N", 0.8333, 1.0, 0.2375], ["N", 0.6667, 0.1667, 0.2375], ["N", 0.8333, 0.5, 0.2375], ["N", 0.0, 0.8333, 0.2375], ["N", 1.0, 0.3333, 0.2375], ["H", 0.3333, 1.0, 0.2595], ["H", 0.1667, 0.1667, 0.2595], ["H", 0.3333, 0.5, 0.2595], ["H", 0.5, 0.8333, 0.2595], ["H", 0.6667, 0.6667, 0.2595], ["H", 0.6667, 0.1667, 0.2595], ["H", 0.8333, 0.5, 0.2595], ["H", 0.0, 0.8333, 0.2595], ["H", 1.0, 0.3333, 0.2595], ["Ga", 0.1836, 0.3001, 0.8874], ["O", 0.9399, 0.662, 0.6948], ["O", 0.3786, 0.7227, 0.8525], ["O", 0.1699, 0.5444, 0.9223], ["O", 0.3317, 0.7085, 0.6402], ["Ga", 0.1226, 0.8085, 0.825], ["N", 0.8045, 0.6169, 0.8553], ["O", 0.7454, 0.7556, 0.6935], ["N", 0.0991, 0.4227, 0.799], ["O", 0.6157, 0.4885, 0.69], ["Ga", 0.3273, 0.8283, 0.8776], ["Ga", 0.6347, 0.8164, 0.7085], ["Ga", 0.658, 0.6353, 0.6605], ["O", 0.9316, 0.4681, 0.8497], ["O", 0.5714, 0.3554, 0.8595], ["O", 0.1449, 0.3132, 0.6462], ["O", 0.8803, 0.3305, 0.6882], ["O", 0.3484, 0.4629, 0.9036], ["Ga", 0.5572, 0.1815, 0.8696], ["O", 0.0137, 0.9059, 0.8484], ["Ga", 0.1529, 0.9794, 0.9461], ["O", 0.1443, 0.7454, 0.8605], ["O", 0.9571, 0.6243, 0.9127], ["O", 0.6735, 0.1151, 0.8811], ["O", 0.5504, 0.016, 0.6438], ["O", 0.7499, 0.0141, 0.6967], ["O", 0.0205, 0.9741, 0.7462], ["Ga", 0.7671, 0.6094, 0.713], ["O", 0.8383, 0.1646, 0.6455], ["O", 0.5125, 0.5548, 0.8521], ["Ga", 0.1462, 0.6689, 0.7653], ["Ga", 0.939, 0.7983, 0.7694], ["O", 0.3148, 0.7285, 0.7453], ["O", 0.6538, 0.7084, 0.9019], ["Ga", 0.7478, 0.1071, 0.8434], ["N", 0.0038, 0.995, 0.6499], ["Ga", 0.9544, 0.3521, 0.7714], ["O", 0.3129, 0.0365, 0.7534], ["O", 0.0406, 0.249, 0.912], ["Ga", 0.717, 0.4733, 0.768], ["O", 0.1946, 0.4223, 0.8582], ["Ga", 0.5013, 0.8408, 0.6556], ["O", 0.1339, 0.0004, 0.9092], ["N", 0.8324, 0.8606, 0.7962], ["O", 0.1765, 0.3827, 0.9623], ["Ga", 0.3712, 0.2198, 0.7703], ["Ga", 0.7597, 0.4356, 0.8336], ["Ga", 0.8573, 0.0077, 0.9456], ["Ga", 0.3943, 0.3918, 0.7236], ["O", 0.5665, 0.1971, 0.6897], ["O", 0.0712, 0.7696, 0.7486], ["O", 0.3488, 0.2747, 0.693], ["Ga", 0.9639, 0.6254, 0.8735], ["O", 0.2215, 0.9961, 0.8135], ["Ga", 0.3671, 0.5645, 0.8693], ["O", 0.9279, 0.2143, 0.8572], ["O", 0.7975, 0.6247, 0.9607], ["Ga", 0.1584, 0.9405, 0.7298], ["O", 0.3478, 0.3162, 0.8053], ["O", 0.3626, 0.6997, 0.9606], ["Ga", 0.6201, 0.2667, 0.7249], ["N", 0.7582, 0.6515, 0.7535], ["Ga", 0.6525, 0.1762, 0.7912], ["O", 0.63, 0.7892, 0.6434], ["Ga", 0.9622, 0.5074, 0.7088], ["Ga", 0.6614, 0.6407, 0.9394], ["O", 0.6532, 0.4719, 0.806], ["Ga", 0.6769, 0.7479, 0.7721], ["Ga", 0.1356, 0.0782, 0.8338], ["O", 0.6685, 0.9055, 0.8494], ["O", 0.1299, 0.7982, 0.6439], ["O", 0.509, 0.6991, 0.7935], ["O", 0.4969, 0.9336, 0.7973], ["Ga", 0.7044, 0.2062, 0.6643], ["O", 0.2663, 0.8313, 0.9156], ["Ga", 0.0688, 0.1588, 0.7351], ["Ga", 0.5032, 0.3212, 0.6658], ["O", 0.4682, 0.7905, 0.6934], ["O", 0.0538, 0.1737, 0.6955], ["O", 0.513, 0.4824, 0.6421], ["Ga", 0.8983, 0.0623, 0.6703], ["Ga", 0.1142, 0.671, 0.9345], ["O", 0.6563, 0.3221, 0.9601], ["Ga", 0.0375, 0.3883, 0.8372], ["O", 0.324, 0.1355, 0.9609], ["N", 0.2468, 0.2816, 0.7525], ["Ga", 0.859, 0.2003, 0.8963], ["N", 0.9249, 0.1727, 0.7556], ["Ga", 0.1878, 0.1388, 0.6709], ["O", 0.3799, 0.0099, 0.8636], ["Ga", 0.896, 0.0529, 0.7898], ["Ga", 0.3162, 0.6317, 0.7113], ["Ga", 0.1611, 0.6604, 0.6575], ["O", 0.4628, 0.1761, 0.9062], ["O", 0.1419, 0.8183, 0.9621], ["O", 0.655, 0.3189, 0.6425], ["O", 0.5277, 0.3466, 0.7468], ["Ga", 0.0457, 0.3764, 0.6669], ["O", 0.7058, 0.8367, 0.9591], ["Ga", 0.5167, 0.8089, 0.8246], ["Ga", 0.8578, 0.7707, 0.8295], ["O", 0.4349, 0.5716, 0.7235], ["Ga", 0.4751, 0.8123, 0.766], ["O", 0.9584, 0.7087, 0.804], ["O", 0.8801, 0.1728, 0.9616], ["O", 0.769, 0.1025, 0.8038], ["O", 0.3382, 0.1788, 0.6445], ["Ga", 0.3475, 0.9764, 0.79], ["N", 0.6459, 0.8712, 0.7472], ["O", 0.4848, 0.8331, 0.9023], ["O", 0.5011, 0.0154, 0.9589], ["O", 0.0687, 0.1533, 0.8078], ["O", 0.0243, 0.497, 0.6402], ["O", 0.6435, 0.1425, 0.7485], ["Ga", 0.8052, 0.4723, 0.9352], ["O", 0.0366, 0.5027, 0.7462], ["O", 0.4876, 0.538, 0.9589], ["N", 0.1482, 0.5563, 0.6909], ["Ga", 0.3203, 0.5256, 0.9402], ["O", 0.4814, 0.1689, 0.7935], ["O", 0.9816, 0.5056, 0.9615], ["O", 0.8589, 0.3407, 0.9183], ["Ga", 0.9964, 0.8208, 0.6664], ["Ga", 0.02, 0.3685, 0.9401], ["O", 0.7986, 0.3679, 0.785], ["O", 0.781, 0.4422, 0.7291], ["O", 0.8309, 0.6895, 0.6433], ["Ga", 0.2863, 0.0754, 0.888], ["Ga", 0.494, 0.4083, 0.8289], ["O", 0.1477, 0.9622, 0.6917], ["Ga", 0.198, 0.3308, 0.7896], ["O", 0.662, 0.4898, 0.916], ["O", 0.8089, 0.0121, 0.9082], ["Ga", 0.6577, 0.8705, 0.89], ["Ga", 0.6485, 0.5544, 0.8802], ["O", 0.6714, 0.226, 0.8334], ["O", 0.0066, 0.9963, 0.962], ["Ga", 0.7534, 0.0685, 0.7359], ["Ga", 0.4977, 0.1782, 0.9441], ["O", 0.2313, 0.7754, 0.7974], ["Ga", 0.4203, 0.8543, 0.9371], ["O", 0.2399, 0.1917, 0.8656]]}, "definitions": "The barrier for holes is the channel's valence edge less the insulator's, and that for electrons is the insulator's conduction edge less the channel's. By our own rule, the glass's valence edge passes over one filled level for every 20 anions, which in oxides usually puts it 0.2 to 0.7 eV under the highest, and with nitrogen can put it further. Its conduction edge passes over up to as many empty levels that are spread over fewer than ten atoms.", "run_times": ["r²SCAN and HSE06 on the channel's crystal (4 atoms): 11 s on 16 vCPUs (Intel Xeon).", "melt, quench and vibrations of the glass with PET-MAD, 6 runs (124 atoms): 2,705 to 3,780 s each on 4 vCPUs (AMD EPYC).", "r²SCAN relaxation of the glass in the DFT code, 6 runs (124 atoms): 162 to 2,187 s each on 16 vCPUs (AMD EPYC, Intel Xeon).", "levels of the glass in the DFT code, once with HSE06 and twice with dielectric-dependent PBE0, 6 runs (124 atoms): 413 to 1,172 s each on 16 vCPUs (AMD EPYC, Intel Xeon).", "melt and quench of the insulator on the channel with PET-MAD, 10 runs (310 atoms): 1,647 to 2,673 s each on 16 vCPUs (AMD EPYC).", "r²SCAN relaxation of the stack in the DFT code, 10 runs (400 atoms): 350 to 1,245 s each on 16 vCPUs (AMD EPYC, Intel Xeon)."]}